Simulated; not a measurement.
{"formula": "HfS2", "space_group": "P6_3/mmc", "property": "band gap under pressure", "method": {"name": "r²SCAN+rVV10, from cells of slightly less and more volume with the shape and atoms relaxed, at 0 K", "program": "dft", "known_error": "In our tests of r²SCAN on nine mostly stiff crystals without moments, the gap's dE/d ln V was on average 1.0 eV from the measured one and its dE/dP 7 meV per GPa, though a soft crystal's error per GPa can be many times that."}, "notes": ["Its molecules, chains or layers are only weakly bound to one another, so the modulus, and any slope per GPa, is rough.", "The slopes leave out spin–orbit coupling, which can change them.", "The remaining notes are on the crystal's structure and ground state.", "The gap in r²SCAN+rVV10 is typically 20 to 30% too narrow, by our tests."], "caution": "Some of these results are doubtful; see the notes after them.", "structure": {"cell": {"a": 3.63, "c": 12.9}, "sites": [["Hf", "2a", 0, 0, 0], ["S", "4f", "1/3", "2/3", 0.1114]], "relaxed_in": "r²SCAN+rVV10", "starting_structure": "a calculated one from the Alexandria database"}, "values": {"gap_slope_with_pressure_meV_per_GPa": null, "gap_slope_with_log_volume_eV": null, "least_direct_gap_slope_with_log_volume_eV": null, "hydrostatic_bulk_modulus_GPa": 22.2}, "measured": ["Measured on HfS2 (P-3m1): bulk modulus 31.9 GPa."], "ground_state": {"method": "r²SCAN+rVV10", "program": "dft", "energy_above_hull_meV_per_atom": 26, "band_gap_eV": 1.35, "band_gap_with_spin_orbit_eV": 1.32, "magnetic_order": "none"}, "notes_on_the_results": {"notes": ["With 2% less and more volume (steps of 0.02 in ln V), and the shape and atoms relaxed, the pressure changes by +0.51 and −0.38 GPa, which is a bulk modulus of 22.2 GPa. Each 1% of volume changes a by 0.11% and c by 0.79%.", "The r²SCAN+rVV10 gap changes by −112 meV when squeezed and by +96 meV when stretched. Those make no single slope. The squeezed side alone gives a dE/d ln V of 5.59 eV and the stretched side 4.81, and neither counts as a result.", "The least direct gap changes by −82 meV when squeezed and by +72 meV when stretched. Those make no single slope. The squeezed side alone gives a dE/d ln V of 4.10 eV and the stretched side 3.59, and neither counts as a result.", "In this method a strain lowers the structure's energy, so it is mechanically unstable, and these results are for it with its symmetry kept.", "The remaining notes are on the crystal's structure and ground state.", "The crystal lies 26 meV per atom above another structure of this formula, in space group P-3m1."]}, "run_times": {"this_property": ["r²SCAN+rVV10 relaxation in a fixed cell, 5 runs (6 atoms, 300 k-points): from 7 s (1 step) to 13 s (3 steps) on 4 vCPUs (AMD EPYC), summing to 49 s.", "r²SCAN+rVV10 single point with band energies, 3 runs (6 atoms, 98 k-points, bands at 39 k-points): 6 to 8 s each on 4 vCPUs (AMD EPYC), summing to 22 s.", "Together these used 4.7 vCPU-minutes."]}}